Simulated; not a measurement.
{"formula": "Sc2NiGe3", "space_group": "Cm", "property": "electric field gradients and quadrupole couplings", "method": {"name": "r²SCAN", "program": "our DFT code", "known_error": "In our tests on 74 crystals, 83 quadrupole couplings of various elements lay typically 10% from the measured ones, and within 25% four times in five, though small ones can be far off."}, "notes": ["The gradients are for atoms at rest. Vzz is the tensor's principal value of largest size. A coupling is the size of eQVzz/h, for the isotope's tabulated quadrupole moment Q (Stone, IAEA, INDC(NDS)-0833, 2021). A site's number counts its element's sites in the structure's order.", "The gradient at Ni is less sure than the known error says. In our repeats of gradients over 0.3 × 10²¹ V/m² that passed our other checks, our DFT code's and VASP's sizes differed by over a quarter at 17 of 48 sites of Ni and 12 of 44 of Ir, against 4% of all others."], "caution": "Some of these results are doubtful; see the notes after them.", "values": {"sites": {"Sc1": {"Vzz_1e21_V_per_m2": -1.32, "asymmetry": 0.15, "Vzz_axis": "at 24° to its shortest bond (to Ge)", "isotope": "45Sc", "quadrupole_coupling_size_MHz": 7.01, "highest_NQR_line_MHz": 1.5}, "Sc2": {"Vzz_1e21_V_per_m2": -1.6, "asymmetry": 0.93, "Vzz_axis": "towards a neighbouring Ni", "isotope": "45Sc", "quadrupole_coupling_size_MHz": 8.5, "highest_NQR_line_MHz": 1.65}, "Ni": {"Vzz_1e21_V_per_m2": 2.08, "asymmetry": 0.15, "isotope": "61Ni", "quadrupole_coupling_size_MHz": 8.15, "highest_NQR_line_MHz": 4.09}, "Ge1": {"Vzz_1e21_V_per_m2": -10.5, "asymmetry": 0.81, "isotope": "73Ge", "quadrupole_coupling_size_MHz": 49.9, "highest_NQR_line_MHz": 7.86}, "Ge2": {"Vzz_1e21_V_per_m2": 3.08, "asymmetry": 0.89, "isotope": "73Ge", "quadrupole_coupling_size_MHz": 14.6, "highest_NQR_line_MHz": 2.27}, "Ge3": {"Vzz_1e21_V_per_m2": -13.2, "asymmetry": 0.59, "isotope": "73Ge", "quadrupole_coupling_size_MHz": 62.6, "highest_NQR_line_MHz": 10.1}}}, "structure": {"cell": {"a": 9.999, "b": 4.028, "c": 6.504, "beta": 129.9}, "sites": [["Sc", "2a", 0, 0, 0], ["Sc", "2a", 0.1248, 0, 0.6111], ["Ni", "2a", 0.3885, 0, 0.5576], ["Ge", "2a", 0.4017, 0, 0.2025], ["Ge", "2a", 0.6767, 0, 0.9438], ["Ge", "2a", 0.7436, 0, 0.4301]], "relaxed_in": "r²SCAN", "starting_structure": "a calculated one from the Alexandria database"}, "ground_state": {"method": "r²SCAN", "program": "our DFT code", "energy_above_hull_meV_per_atom": 82, "magnetic_order": "none"}, "notes_on_the_results": {"notes": ["At Ni, Ge1, Ge2 and Ge3, a coarser mesh of k-points may change the gradient by up to a quarter, or by 0.04 × 10²¹ V/m² where it is small.", "Where the asymmetry is near 1, Vzz's sign and axis say little."]}, "run_times": {"this_property": ["Our DFT code, r²SCAN single point with electric field gradients, 2 runs (6 atoms): 27 s (1,920 k-points) and 69 s (4,356 k-points) on 16 vCPUs."]}}